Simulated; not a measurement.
{"formula": "Ti2Ru3As2", "space_group": "R3m", "property": "point defect", "of": {"defect": "C on As's site", "site": ["As", "3a", 0, 0, 0.2523]}, "method": {"name": "HSE06 supercell at one k-point, with the atoms held where r²SCAN left them after a search in PBEsol, and corrected for its size", "program": "VASP 6.6.1, with our DFT code for the band gap and the permittivities, and pydefect 0.10.1 for the correction"}, "notes": ["Charges from +1 to −1 were calculated, in a supercell of 77 atoms whose images lie 11.1 Å apart. There, at one mean-value k-point, away from Γ, VASP relaxed nine defect structures with PBEsol, and then, with r²SCAN, the best at each charge that the defect held. A relaxation stops, often at its first step in the second functional, once it is predicted to gain under 4 meV more in the first or 8 meV in the second, and that gain is counted. One that runs out of steps may have up to 50 meV left. The size correction (after Kumagai and Oba) uses a static permittivity of 49 to 54 by axis. Of two sites it is on the one that is lowest at a charge of −1, by 0.75 eV in PBEsol. Its other charges were started only there, and on another site its levels may differ.", "This method can miss carriers that trap themselves on low-spin Co in its oxides, so it may miss one on Ru here, and a shallow level may in truth be deep.", "Only the nearest neighbours are listed, so longer bonds may be left out.", "A shallow level's depth isn't the hybrid's own, since the model takes its mass and permittivity from the study in r²SCAN."], "caution": "Some of these results are doubtful; see the notes after them.", "structure": {"cell": {"a": 4.211, "c": 20.565}, "sites": [["Ti", "3a", 0, 0, 0], ["Ti", "3a", 0, 0, 0.4889], ["Ru", "3a", 0, 0, 0.1227], ["Ru", "3a", 0, 0, 0.6173], ["Ru", "3a", 0, 0, 0.8719], ["As", "3a", 0, 0, 0.2523], ["As", "3a", 0, 0, 0.7403]], "relaxed_in": "r²SCAN", "starting_structure": "a calculated one from the Open Quantum Materials Database"}, "values": {"host_band_gap_eV": 0.89, "stable_charges": [0, -1], "transition_levels": [{"charges": "0/-1", "above_valence_band_eV": 0.0, "below_conduction_band_eV": 0.89, "kind": "shallow acceptor"}]}, "ground_state": {"method": "r²SCAN", "program": "our DFT code", "energy_above_hull_meV_per_atom": 29, "magnetic_order": "none"}, "notes_on_the_results": {"notes": ["VASP then ran HSE06 on two of the defect's structures and on the perfect cell, with the atoms held. Those are the states that were stable in r²SCAN or might become so, and the hybrid hasn't tested any other charge. The valence-band top is the perfect cell's highest level, moved by r²SCAN's step from its k-point to the true top, and the gap of 0.9 eV is HSE06's by our DFT code.", "As the Fermi level rises through the gap, the defect's charge goes from 0 to −1. (0/−1) is shallow: no deeper state of its hole was found, and a hydrogen-like model with a calculated band mass of 0.48 free-electron masses binds it by under 0.01 eV. No positive state was found to be stable in the gap.", "Counting from the valence-band top, the study from r²SCAN's energies, in the same gap, has (0/−1) shallow, under 0.01 eV from the valence-band top by a hydrogen-like model.", "At a charge of −1, it has 3 Ru at 2.15 to 2.24 Å and 3 Ti at 2.57 to 2.62 Å, where As had 7 Ru at 2.52 to 2.67 Å and 3 Ti at 2.95 Å (of which 4 Ru are now 2.91 to 3.43 Å away), and lies 0.7 Å off the site.", "In HSE06 some of the charge is in a band at a charge of 0, so that state is left out.", "These further numbers aren't settled. A state at a charge of 0 isn't counted, since some of the charge is in a band. If it is counted, then by HSE06's own states, at 0 and −1, (0/−1) lies 0.09 eV inside the valence band. The energy of so spread a hole depends on the cell. At its one k-point, the perfect crystal's highest filled level lies 0.32 eV below the valence-band top, and the hole gains up to 0.11 eV by exchange with itself.", "The remaining notes are on the crystal's structure and ground state.", "At its size, the gap in r²SCAN is typically 20 to 40% too narrow, by our tests, and can be under half the real one."], "on_the_method": {"known_error": "Only two deep acceptors' levels were checked, which were 0.06 and 0.13 eV deeper than measured."}}, "run_times": {"this_property": ["Our DFT code, r²SCAN single point (7 atoms, 108 k-points): 7 s on 4 vCPUs (Intel Xeon).", "Our DFT code, HSE06 single point with band energies (7 atoms, 196 k-points, bands at 2 k-points): 60 s on 16 vCPUs (Intel Xeon).", "Our DFT code, r²SCAN single point with band energies (7 atoms, 196 k-points, bands at 4 k-points): 10 s on 4 vCPUs (Intel Xeon).", "Our DFT code, r²SCAN DFPT Γ-point phonons, permittivity and Born charges with their ground state (7 atoms, 392 k-points, further k-points of its own for the field's response): 32 s on 16 vCPUs (AMD EPYC).", "pydefect, finite-size charge corrections, 9 runs: 2 to 3 s each on 4 vCPUs (AMD EPYC), summing to 22 s.", "Its runs, timed or not, include those on the perfect crystal, and the semilocal search for the defect's structures."]}}